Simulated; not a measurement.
{"formula": "Hf4InAsN2", "space_group": "P-6m2", "property": "plasma frequency and Fermi velocity", "method": {"name": "r²SCAN", "program": "The DFT code and BoltzTraP2 26.3.1", "known_error": "In our tests on 28 metals, its plasma frequencies missed the measured ones by 13% in the median and were mostly too high, most of all in the magnets Fe and FeSn, at 1.7 and 2.6 times the measured."}, "notes": ["BoltzTraP2 interpolated the bands from 320 irreducible k-points. The sums over the Fermi surface are at 300 K, without spin–orbit coupling. The plasma frequency is Drude's, unscreened. All electrons are taken to have one mean free path λ, which isn't calculated. Correlations that make electrons heavier are left out."], "structure": {"cell": {"a": 3.323, "c": 13.413}, "sites": [["Hf", "2g", 0, 0, 0.361], ["Hf", "2h", "1/3", "2/3", 0.18], ["In", "1a", 0, 0, 0], ["As", "1d", "1/3", "2/3", 0.5], ["N", "2i", "2/3", "1/3", 0.2687]], "relaxed_in": "r²SCAN", "starting_structure": "a calculated one from the Open Quantum Materials Database"}, "values": {"plasma_frequency_eV": 3.35, "rms_fermi_velocity_1e5_m_per_s": 4.52, "resistivity_times_mean_free_path_1e-16_ohm_m2": 21.3, "lowest_plasma_frequency_eV": 2.8, "highest_plasma_frequency_eV": 3.59, "resistivity_times_mean_free_path_along_best_axis_1e-16_ohm_m2": 19.3, "resistivity_times_mean_free_path_along_worst_axis_1e-16_ohm_m2": 27.2}, "ground_state": {"method": "r²SCAN", "program": "dft", "energy_above_hull_meV_per_atom": 79, "magnetic_order": "none"}, "notes_on_the_results": {"notes": ["The plasma frequency is 3.59 eV in the ab plane and 2.80 along c, with a root mean square of 3.35. On their own k-mesh, these sums have 0.34 states per eV and atom at the Fermi level.", "The resistivity times λ is 19.3 × 10⁻¹⁶ Ω m² in the ab plane and 27.2 along c, with a harmonic mean of 21.3."]}, "run_times": {"this_property": ["r²SCAN single point with band energies, 2 runs (8 atoms, 432 k-points): 24 s (bands at 72 k-points) and 32 s (bands at 132 k-points) on 4 vCPUs (AMD EPYC).", "r²SCAN single point with band energies, 3 runs (8 atoms, 432 k-points, bands at 320 k-points): 17 to 21 s each on 16 vCPUs (AMD EPYC), summing to 56 s.", "BoltzTraP2, band interpolation and Boltzmann transport, 3 runs (8 atoms, 8 bands): from 4 s (132 irreducible k-points) to 5 s (320 irreducible k-points) on 4 vCPUs (Intel Xeon), summing to 14 s.", "Together these used 20 vCPU-minutes."]}}